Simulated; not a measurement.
{"formula": "TiVO4", "space_group": "Pmn2_1", "property": "refractive index and optical absorption", "method": {"name": "r²SCAN+U by independent particles, moved to HSE06's gap, without excitons, local fields, phonons or spin–orbit coupling", "program": "dft", "known_error": "We have no test on magnets, and in our tests on 54 other crystals with direct gaps over 1.2 eV, it missed the refractive index measured below the gap by 3% on average."}, "notes": ["HSE06 can hold up moments and open a false gap in a compound that is really a metal, as many with one d electron or a mixed valence are.", "The onsets share the error of HSE06's gap. In our tests on seven magnetic oxides of Ti or V, HSE06's gap was 0.9 to 2.2 eV wider than the measured one.", "Coordinates of k are in the reciprocal axes of the conventional cell.", "The remaining notes are on the crystal's structure and ground state.", "r²SCAN+U can choose the wrong magnetic order, or give one to a crystal that really has none.", "A U can give moments to a compound with one d electron that really has none, as it does the metal SrVO₃, and VO₂, whose ions really pair."], "caution": "Some of these results are doubtful; see the notes after them.", "structure": {"cell": {"a": 3.829, "b": 3.695, "c": 9.579}, "sites": [["Ti", "2a", 0, 0.2391, 0], ["V", "2a", 0, 0.7019, 0.263], ["O", "2a", 0, 0.2452, 0.2231], ["O", "2a", 0, 0.2488, 0.8012], ["O", "2a", 0, 0.7435, 0.0525], ["O", "2a", 0, 0.7502, 0.4612]], "relaxed_in": "r²SCAN+U (U = 1.4 eV on Ti and 1 eV on V)", "starting_structure": "a calculated one from the Alexandria database"}, "values": {"refractive_index_at_long_wavelengths": 2.3, "electronic_permittivity": 5.28, "refractive_index_at_589_nm": 2.42, "refractive_index_at_589_nm_by_polarisation": {"along a": 2.42, "along b": 2.52, "along c": 2.33}, "birefringence_at_long_wavelengths": 0.153, "birefringence_at_589_nm": 0.185, "abbe_number": null, "onset_of_direct_absorption_at_1_per_μm_eV": 2.82, "onset_above_band_gap_eV": 0.33, "onset_of_direct_absorption_at_10_per_μm_eV": 2.85, "direct_absorption_at_589_nm_per_μm": 0, "efficiency_of_an_ideal_solar_cell_0.5_μm_thick_by_direct_absorption_percent": 5.9}, "ground_state": {"method": "r²SCAN+U", "program": "dft", "energy_above_hull_meV_per_atom": 25, "magnetic_order": "ferromagnetic", "kind_of_order_is_decided_in_this_method": false}, "notes_on_the_results": {"notes": ["Every transition is moved up by 1.56 eV, which makes the least direct gap 2.82 eV, as in HSE06. The band gap in HSE06 is 2.48 eV, and without phonons nothing is absorbed between the two.", "The transition across r²SCAN+U's least direct gap, at a point near k = (0.27, 0, 0), is weak: its Kane energy 2|p|²/m is 0.15 eV, as a mean over polarisations (0.43 along a, 0.00 along b and 0.00 along c). That is summed over the 2 transitions within about 0.03 eV of the lowest. The first transition at that point whose mean Kane energy is 1 eV or more lies 2.74 eV higher. But absorption is strong just above that gap, so the transition across the least direct gap doesn't describe the edge.", "Up to 10 eV, the mean ε₂, smoothed, has peaks of 1.8 at 3.0 eV, 7.2 at 6.4 eV and 6.4 at 9.3 eV.", "The mean index rises by 0.1439 from 656 to 486 nm, for an Abbe number of 9.9, which doesn't count, since with phonons the crystal would absorb some of that light across its indirect gap.", "Sunlight (AM1.5G) offers 6.4 mA/cm² above the band gap of 2.48 eV, of which a film 500 nm thick on a mirror, with no reflection at its front, absorbs 3.0 by direct transitions. With only the radiative loss of a perfect absorber with that gap, a film's efficiency would be 5.9%. With so indirect a gap a real film also absorbs with a phonon's help, as silicon does, and could be far more efficient. That is as uncertain as the absorption near the edge.", "The shift exceeds the gap that it corrects, so the strength of the absorption near the edge is uncertain. Where that absorption is strong, the index is uncertain too, even at long wavelengths. In a magnet one shift for all transitions is crude, and those within an ion's own shell, which colour many such crystals, are missing.", "The remaining notes are on the crystal's structure and ground state.", "Another structure of this formula, one from Alexandria in space group C2/m, lies 23 meV per atom below the crystal.", "The magnetic order is undecided, since the lowest states are too close to rank with confidence.", "The gap depends on the order: in r²SCAN+U and on the same k-points, another state, with opposed spins and no net moment, has a gap that is 0.06 eV wider."]}, "run_times": {"this_property": ["HSE06 single point with band energies (12 atoms, 64 k-points, bands at 4 k-points, spin-polarised): 48 s on 16 vCPUs (AMD EPYC).", "r²SCAN+U single point with independent-particle optics, 2 runs (12 atoms, 288 k-points, spin-polarised): 2.1 min (1 k-point for the optics, 36 empty bands) and 19 min (52 empty bands) on 4 vCPUs (AMD EPYC).", "Together these used 96 vCPU-minutes."]}}